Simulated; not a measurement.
{"formula": "La3FeZn", "space_group": "C2/m", "property": "a calculation that gave no result", "of": {"calculation": "the analysis of the Fermi level"}, "method": {"name": "the analysis of the Fermi level, for the crystal as relaxed in r²SCAN", "program": "dft"}, "notes": ["The remaining notes are on the crystal's structure and ground state.", "r²SCAN puts the magnetic metals Cr, Fe and Co too low in energy beside many of their compounds, so one that has been made can seem unstable, most of all where that element is among its competing phases.", "r²SCAN can give a metal moments that are too large, or that the real one lacks, and can choose the wrong order."], "caution": "The crystal's structure or ground state is in some doubt; see the notes after the results.", "structure": {"cell": {"a": 16.718, "b": 3.767, "c": 9.015, "beta": 88.45}, "sites": [["La", "4i", 0.0509, 0, 0.3038], ["La", "4i", 0.24, 0, 0.6913], ["La", "4i", 0.4018, 0, 0.0596], ["Fe", "4i", 0.219, 0, 0.0599], ["Zn", "4i", 0.4029, 0, 0.4293]], "relaxed_in": "r²SCAN", "starting_structure": "a calculated one from the Alexandria database"}, "ground_state": {"method": "r²SCAN", "program": "dft", "energy_above_hull_meV_per_atom": 126, "magnetic_order": "antiferromagnetic", "kind_of_order_is_decided_in_this_method": false}, "notes_on_the_results": {"notes": ["The DFT code has no result, since this run didn't finish.", "The remaining notes are on the crystal's structure and ground state.", "The magnetic order is undecided, since the lowest states are too close to rank with confidence.", "In its magnetic order, a distortion shifts atoms by up to 0.04 Å, which is averaged out in the structure that is given."]}, "run_times": {"this_calculation": ["r²SCAN single point with density of states, with its SCF unconverged, 2 runs (40 atoms, 300 k-points, 972-point k-mesh for the density of states, spin-polarised): 60 min to 5.1 h each on 32 vCPUs.", "r²SCAN single point with density of states, out of memory (40 atoms, 300 k-points, 972-point k-mesh for the density of states, spin-polarised): 4 s on 32 vCPUs (Intel Xeon).", "Together these used 197 vCPU-hours."]}}